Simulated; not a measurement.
{"formula": "SrSb3Te6", "space_group": "P2_1/m", "property": "plasma frequency and Fermi velocity", "method": {"name": "r²SCAN+rVV10", "program": "The DFT code and BoltzTraP2 26.3.1", "known_error": "In our tests on 28 metals, its plasma frequencies missed the measured ones by 13% in the median and were mostly too high, most of all in the magnets Fe and FeSn, at 1.7 and 2.6 times the measured."}, "notes": ["BoltzTraP2 interpolated the bands from 1635 irreducible k-points. The sums over the Fermi surface are at 300 K, without spin–orbit coupling. The plasma frequency is Drude's, unscreened. All electrons are taken to have one mean free path λ, which isn't calculated. Correlations that make electrons heavier are left out."], "structure": {"cell": {"a": 13.21, "b": 4.239, "c": 13.295, "beta": 112.98}, "sites": [["Sr", "2e", 0.0441, 0.25, 0.2121], ["Sb", "2e", 0.1481, 0.25, 0.6158], ["Sb", "2e", 0.4573, 0.25, 0.3517], ["Sb", "2e", 0.7108, 0.25, 0.9415], ["Te", "2e", 0.1057, 0.25, 0.9875], ["Te", "2e", 0.3766, 0.25, 0.553], ["Te", "2e", 0.469, 0.25, 0.1327], ["Te", "2e", 0.7349, 0.25, 0.7384], ["Te", "2e", 0.7867, 0.25, 0.22], ["Te", "2e", 0.9215, 0.25, 0.5843]], "relaxed_in": "r²SCAN+rVV10", "starting_structure": "a calculated one from the Alexandria database"}, "values": {"plasma_frequency_eV": 1.46, "rms_fermi_velocity_1e5_m_per_s": 2.77, "resistivity_times_mean_free_path_1e-16_ohm_m2": 68.0, "lowest_plasma_frequency_eV": 0.78, "highest_plasma_frequency_eV": 2.15, "resistivity_times_mean_free_path_along_best_axis_1e-16_ohm_m2": 33.0, "resistivity_times_mean_free_path_along_worst_axis_1e-16_ohm_m2": 214}, "ground_state": {"method": "r²SCAN+rVV10", "program": "dft", "energy_above_hull_meV_per_atom": 65, "magnetic_order": "none"}, "notes_on_the_results": {"notes": ["The plasma frequency is 2.15 eV along b, 1.09 at 16° from a and 0.78 at 16° from the normal to the ab plane, with a root mean square of 1.46. On their own k-mesh, these sums have 0.37 states per eV and atom at the Fermi level.", "The resistivity times λ is 33.0 × 10⁻¹⁶ Ω m² along b, 110 at 18° from a and 214 at 18° from the normal to the ab plane, with a harmonic mean of 68.0."]}, "run_times": {"this_property": ["r²SCAN+rVV10 single point with band energies, 10 runs (20 atoms, 81 k-points): from 47 s (bands at 252 k-points) to 5.0 min (bands at 817 k-points) on 16 vCPUs, summing to 25 min.", "BoltzTraP2, band interpolation and Boltzmann transport, 5 runs (20 atoms, 6 bands): from 3 s (88 irreducible k-points) to 18 s (1,635 irreducible k-points) on 4 vCPUs (AMD EPYC), summing to 31 s.", "Together these used 6.8 vCPU-hours."]}}